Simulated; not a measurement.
{"formula": "Sr3Pd2Ag4", "space_group": "C2/m", "property": "plasma frequency and Fermi velocity", "method": {"name": "r²SCAN", "program": "The DFT code and BoltzTraP2 26.3.1", "known_error": "In our tests on 28 metals, its plasma frequencies missed the measured ones by 13% in the median and were mostly too high, most of all in the magnets Fe and FeSn, at 1.7 and 2.6 times the measured."}, "notes": ["BoltzTraP2 interpolated the bands from 1876 irreducible k-points. The sums over the Fermi surface are at 300 K, without spin–orbit coupling. The plasma frequency is Drude's, unscreened. All electrons are taken to have one mean free path λ, which isn't calculated. Correlations that make electrons heavier are left out."], "structure": {"cell": {"a": 11.462, "b": 4.655, "c": 9.029, "beta": 108.9}, "sites": [["Sr", "2a", 0, 0, 0], ["Sr", "4i", 0.3256, 0, 0.3449], ["Pd", "4i", 0.3966, 0, 0.7275], ["Ag", "4i", 0.0446, 0, 0.3782], ["Ag", "4i", 0.2785, 0, 0.9405]], "relaxed_in": "r²SCAN", "starting_structure": "a calculated one from the Alexandria database"}, "values": {"plasma_frequency_eV": 4.57, "rms_fermi_velocity_1e5_m_per_s": 8.03, "resistivity_times_mean_free_path_1e-16_ohm_m2": 19.6, "lowest_plasma_frequency_eV": 3.71, "highest_plasma_frequency_eV": 5.01, "resistivity_times_mean_free_path_along_best_axis_1e-16_ohm_m2": 16.2, "resistivity_times_mean_free_path_along_worst_axis_1e-16_ohm_m2": 31.3}, "ground_state": {"method": "r²SCAN", "program": "dft", "energy_above_hull_meV_per_atom": 41, "magnetic_order": "none"}, "notes_on_the_results": {"notes": ["The plasma frequency is 5.01 eV along b, 4.88 at 8° from [10−1] and 3.71 at 6° from [101], with a root mean square of 4.57. On their own k-mesh, these sums have 0.31 states per eV and atom at the Fermi level.", "The resistivity times λ is 16.2 × 10⁻¹⁶ Ω m² along b, 16.7 at 9° from [10−1] and 31.3 at 6° from [101], with a harmonic mean of 19.6."]}, "run_times": {"this_property": ["r²SCAN single point with band energies, 8 runs (9 atoms, 240 k-points): from 15 s (bands at 104 k-points) to 29 s (bands at 938 k-points) on 16 vCPUs (AMD EPYC), summing to 3.3 min.", "BoltzTraP2, band interpolation and Boltzmann transport, 4 runs (9 atoms, 4 bands): from 6 s (262 irreducible k-points) to 21 s (1,876 irreducible k-points) on 4 vCPUs (AMD EPYC), summing to 42 s.", "Together these used 56 vCPU-minutes."]}}